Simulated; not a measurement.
{"formula": "Mg2IrSn2", "space_group": "C2/m", "property": "Mössbauer parameters", "of": {"nucleus": "119Sn"}, "method": {"name": "r²SCAN", "program": "dft", "known_error": "In our tests its isomer shifts missed 27 measured ones by 0.12 mm/s on average, and its splittings were typically a quarter off, and too large for tin(II)."}, "notes": ["The parameters are for atoms at rest. Velocities are for the γ ray of 23.87 keV. The splitting has the sign of eQVzz, for the excited level's tabulated quadrupole moment Q of −132 mb (Stone, IAEA, INDC(NDS)-0833, 2021). A site's number counts its element's sites in the structure's order.", "The isomer shift is against CaSnO₃ or SnO₂, from the density at the nucleus by a straight line that is fitted to the measured shifts of 27 sites. How well it ranks similar crystals hasn't been tested.", "Spin–orbit coupling is left out, which can move the gradients at and beside Ir and Sn. In our tests it moved some heavy elements' by next to nothing, and Bi's in Bi₂Se₃ by over half.", "The remaining notes are on the crystal's structure and ground state.", "r²SCAN puts grey tin, the reference for Sn, about 0.1 eV per atom too far below white tin, the metal (against the real difference in Mehl et al., arXiv:2010.07168). So a metal's formation energy can be about 0.1 eV too high for each Sn atom, as our fit to measured intermetallics also finds, with a wide scatter. That changes its energy above the hull only where elemental Sn is a competing phase."], "values": {"sites": {"Sn1": {"isomer_shift_mm_per_s": 1.74, "quadrupole_splitting_mm_per_s": -1.16, "Vzz_1e21_V_per_m2": 13.8, "asymmetry": 0.22, "Vzz_axis": "at 75° to its shortest bond (to Ir)"}, "Sn2": {"isomer_shift_mm_per_s": 2.06, "quadrupole_splitting_mm_per_s": 1.48, "Vzz_1e21_V_per_m2": -17.5, "asymmetry": 0.38, "Vzz_axis": "at 21° to its shortest bond (to Ir)"}}, "mean_isomer_shift_mm_per_s": 1.9}, "structure": {"cell": {"a": 9.914, "b": 4.122, "c": 11.347, "beta": 111.45}, "sites": [["Mg", "4i", 0.0229, 0, 0.1904], ["Mg", "4i", 0.1921, 0, 0.6522], ["Ir", "4i", 0.3029, 0, 0.1809], ["Sn", "4i", 0.3412, 0, 0.9539], ["Sn", "4i", 0.4575, 0, 0.6077]], "relaxed_in": "r²SCAN", "starting_structure": "a guess, made by putting other elements into a known structure and scaling its cell"}, "ground_state": {"method": "r²SCAN", "program": "dft", "energy_above_hull_meV_per_atom": 73, "magnetic_order": "none"}, "notes_on_the_results": {"notes": ["By Löwdin's projections, Sn1's valence shell holds 1.49 s and 3.02 p electrons, of which the p orbital along the axis of Vzz holds 0.89 electrons, and the two across it 1.07 each on average; Sn2's valence shell holds 1.64 s and 3.45 p electrons, of which the p orbital along the axis of Vzz holds 1.28 electrons, and the two across it 1.09 each on average. These counts move charge from anions to cations, so they compare only between sites with like neighbours, and to about 0.03 electron. In our tests an imbalance of under 0.2 electron followed the gradient poorly. In a few test crystals an s electron was worth about +3.6 mm/s of shift, and a p electron −0.4."]}, "run_times": {"this_property": ["r²SCAN single point with electric field gradients, 2 runs (10 atoms): 21 s (972 k-points) and 35 s (1,920 k-points) on 16 vCPUs (AMD EPYC).", "r²SCAN single point (10 atoms, 432 k-points): 16 s on 16 vCPUs (AMD EPYC).", "Together these used 19 vCPU-minutes."]}}